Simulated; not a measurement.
{"formula": "CuV3O8", "space_group": "P-1", "property": "shifts of the vibrations at Γ with pressure", "method": {"name": "harmonic modes at Γ, from force constants by displacements in r²SCAN, in cells with 2% less and more volume, with the shape and atoms relaxed, in the same magnetic order", "program": "The DFT code, with our own scripts for the modes and their slopes", "known_error": "We haven't tested a magnet's slopes against measurement, but in 14 insulators without moments, half of 62 measured slopes, all under 10 cm⁻¹ per GPa, were met within 0.4."}, "notes": ["A Grüneisen parameter is −d ln ν/d ln V, and a slope is that times the frequency over the bulk modulus, both at zero pressure and 0 K.", "In our tests, two codes' Grüneisen parameters differed by up to 0.15 for lines above 170 cm⁻¹, and mostly by up to 0.4 for those from 90 to 150, and none under 90 was compared. For a line near 90 cm⁻¹ that pressure softens fast, they were −5.9 and −4.4.", "Polar modes are taken at their transverse frequencies.", "The cell's angles change too, so the axes' changes needn't add up to the volume's.", "The remaining notes are on the crystal's structure and ground state.", "r²SCAN binds monovalent Cu in oxides too weakly against divalent Cu and the metal, by about 0.1 eV for each Cu atom in our test against measurement. So it makes Cu₂O unstable against CuO and Cu, though the real one is stable.", "r²SCAN can choose the wrong magnetic order, or give one to a crystal that really has none."], "caution": "The crystal's structure or ground state is in some doubt; see the notes after the results.", "values": {"highest_mode_slope_cm-1_per_GPa": 2.3, "highest_mode_gruneisen_parameter": 0.09, "least_gruneisen_parameter_of_modes_from_50_cm-1": -1.3, "modes": [{"frequency_cm-1": 113, "symmetry": "Au", "allowed_in": "infrared", "gruneisen_parameter": -1.3, "slope_cm-1_per_GPa": -4.1, "kinetic_energy_and_motion": "Cu 66%, O 21%"}, {"frequency_cm-1": 125, "symmetry": "Ag", "allowed_in": "Raman", "gruneisen_parameter": 0.9, "slope_cm-1_per_GPa": 3.0, "kinetic_energy_and_motion": "O 65%, V 35%"}, {"frequency_cm-1": 155, "symmetry": "Au", "allowed_in": "infrared", "gruneisen_parameter": 0.3, "slope_cm-1_per_GPa": 1.5, "kinetic_energy_and_motion": "O 40%, Cu 37%, V 23%"}, {"frequency_cm-1": 167, "symmetry": "Ag", "allowed_in": "Raman", "gruneisen_parameter": 0.4, "slope_cm-1_per_GPa": 2.0, "kinetic_energy_and_motion": "O 64%, V 36%"}, {"frequency_cm-1": 184, "symmetry": "Au", "allowed_in": "infrared", "gruneisen_parameter": 0.54, "slope_cm-1_per_GPa": 2.8, "kinetic_energy_and_motion": "O 59%, V 21%, Cu 20%"}, {"frequency_cm-1": 186, "symmetry": "Ag", "allowed_in": "Raman", "gruneisen_parameter": -0.01, "slope_cm-1_per_GPa": 0.0, "kinetic_energy_and_motion": "O 86%"}, {"frequency_cm-1": 210, "symmetry": "Au", "allowed_in": "infrared", "gruneisen_parameter": 0.18, "slope_cm-1_per_GPa": 1.1, "kinetic_energy_and_motion": "O 47%, Cu 32%, V 21%"}, {"frequency_cm-1": 226, "symmetry": "Au", "allowed_in": "infrared", "gruneisen_parameter": 0.32, "slope_cm-1_per_GPa": 2.0, "kinetic_energy_and_motion": "V 57%, O 37%"}, {"frequency_cm-1": 233, "symmetry": "Ag", "allowed_in": "Raman", "gruneisen_parameter": 0.0, "slope_cm-1_per_GPa": 0.0, "kinetic_energy_and_motion": "O 56%, V 44%"}, {"frequency_cm-1": 247, "symmetry": "Au", "allowed_in": "infrared", "gruneisen_parameter": -0.07, "slope_cm-1_per_GPa": -0.5, "kinetic_energy_and_motion": "O 92%"}, {"frequency_cm-1": 249, "symmetry": "Ag", "allowed_in": "Raman", "gruneisen_parameter": -0.7, "slope_cm-1_per_GPa": -4.9, "kinetic_energy_and_motion": "O 99%"}, {"frequency_cm-1": 282, "symmetry": "Au", "allowed_in": "infrared", "gruneisen_parameter": 0.72, "slope_cm-1_per_GPa": 5.7, "kinetic_energy_and_motion": "O 42%, V 38%, Cu 20%"}, {"frequency_cm-1": 304, "symmetry": "Au", "allowed_in": "infrared", "gruneisen_parameter": 1.04, "slope_cm-1_per_GPa": 8.8, "kinetic_energy_and_motion": "O 48%, V 32%, Cu 20%"}, {"frequency_cm-1": 321, "symmetry": "Au", "allowed_in": "infrared", "gruneisen_parameter": -0.3, "slope_cm-1_per_GPa": -2.7, "kinetic_energy_and_motion": "O 67%, V 27%"}, {"frequency_cm-1": 339, "symmetry": "Ag", "allowed_in": "Raman", "gruneisen_parameter": -0.45, "slope_cm-1_per_GPa": -4.3, "kinetic_energy_and_motion": "O 82%, V 18%"}, {"frequency_cm-1": 351, "symmetry": "Ag", "allowed_in": "Raman", "gruneisen_parameter": -0.34, "slope_cm-1_per_GPa": -3.4, "kinetic_energy_and_motion": "O 92%"}, {"frequency_cm-1": 360, "symmetry": "Au", "allowed_in": "infrared", "gruneisen_parameter": -0.41, "slope_cm-1_per_GPa": -4.1, "kinetic_energy_and_motion": "O 56%, V 38%"}, {"frequency_cm-1": 386, "symmetry": "Ag", "allowed_in": "Raman", "gruneisen_parameter": 0.22, "slope_cm-1_per_GPa": 2.4, "kinetic_energy_and_motion": "O 75%, V 25%"}, {"frequency_cm-1": 397, "symmetry": "Au", "allowed_in": "infrared", "gruneisen_parameter": 0.44, "slope_cm-1_per_GPa": 4.9, "kinetic_energy_and_motion": "O 57%, V 40%; stretches V–O"}, {"frequency_cm-1": 400, "symmetry": "Ag", "allowed_in": "Raman", "gruneisen_parameter": -0.08, "slope_cm-1_per_GPa": -0.9, "kinetic_energy_and_motion": "O 93%"}, {"frequency_cm-1": 424, "symmetry": "Ag", "allowed_in": "Raman", "gruneisen_parameter": -0.19, "slope_cm-1_per_GPa": -2.2, "kinetic_energy_and_motion": "O 95%"}, {"frequency_cm-1": 427, "symmetry": "Au", "allowed_in": "infrared", "gruneisen_parameter": -0.09, "slope_cm-1_per_GPa": -1.0, "kinetic_energy_and_motion": "O 76%, Cu 20%"}, {"frequency_cm-1": 441, "symmetry": "Au", "allowed_in": "infrared", "gruneisen_parameter": 0.02, "slope_cm-1_per_GPa": 0.2, "kinetic_energy_and_motion": "O 80%, V 16%; stretches V–O"}, {"frequency_cm-1": 461, "symmetry": "Ag", "allowed_in": "Raman", "gruneisen_parameter": 0.39, "slope_cm-1_per_GPa": 5.0, "kinetic_energy_and_motion": "O 97%; stretches V–O"}, {"frequency_cm-1": 469, "symmetry": "Au", "allowed_in": "infrared", "gruneisen_parameter": 0.24, "slope_cm-1_per_GPa": 3.1, "kinetic_energy_and_motion": "O 79%, V 17%; stretches V–O"}, {"frequency_cm-1": 596, "symmetry": "Ag", "allowed_in": "Raman", "gruneisen_parameter": -0.14, "slope_cm-1_per_GPa": -2.3, "kinetic_energy_and_motion": "O 59%, V 41%; stretches V–O"}, {"frequency_cm-1": 643, "symmetry": "Au", "allowed_in": "infrared", "gruneisen_parameter": 0.34, "slope_cm-1_per_GPa": 6.0, "kinetic_energy_and_motion": "O 54%, V 46%; stretches V–O"}, {"frequency_cm-1": 714, "symmetry": "Au", "allowed_in": "infrared", "gruneisen_parameter": 0.31, "slope_cm-1_per_GPa": 6.3, "kinetic_energy_and_motion": "O 76%, V 24%; stretches V–O"}, {"frequency_cm-1": 717, "symmetry": "Ag", "allowed_in": "Raman", "gruneisen_parameter": 0.23, "slope_cm-1_per_GPa": 4.6, "kinetic_energy_and_motion": "O 74%, V 26%; stretches V–O"}, {"frequency_cm-1": 824, "symmetry": "Au", "allowed_in": "infrared", "gruneisen_parameter": -0.05, "slope_cm-1_per_GPa": -1.1, "kinetic_energy_and_motion": "O 72%, V 28%; stretches V–O"}, {"frequency_cm-1": 894, "symmetry": "Ag", "allowed_in": "Raman", "gruneisen_parameter": 0.08, "slope_cm-1_per_GPa": 2.1, "kinetic_energy_and_motion": "O 82%, V 18%; stretches V–O"}, {"frequency_cm-1": 925, "symmetry": "Au", "allowed_in": "infrared", "gruneisen_parameter": 0.11, "slope_cm-1_per_GPa": 2.9, "kinetic_energy_and_motion": "O 86%; stretches V–O"}, {"frequency_cm-1": 933, "symmetry": "Ag", "allowed_in": "Raman", "gruneisen_parameter": 0.09, "slope_cm-1_per_GPa": 2.3, "kinetic_energy_and_motion": "O 83%, V 17%; stretches V–O"}], "bulk_modulus_GPa": 36, "percent_change_of_axes_for_1_percent_of_volume": {"a": 0.04, "b": 0.4, "c": 0.83}}, "structure": {"cell": {"a": 4.88, "b": 5.186, "c": 6.547, "alpha": 82.51, "beta": 88.49, "gamma": 66.7}, "sites": [["Cu", "1a", 0, 0, 0], ["V", "1b", 0, 0, 0.5], ["V", "2i", 0.3659, 0.3225, 0.7257], ["O", "2i", 0.2161, 0.2368, 0.9389], ["O", "2i", 0.2324, 0.2127, 0.5361], ["O", "2i", 0.2356, 0.8515, 0.2595], ["O", "2i", 0.2533, 0.6916, 0.6776]], "relaxed_in": "r²SCAN", "starting_structure": "a calculated one from the Open Quantum Materials Database"}, "ground_state": {"method": "r²SCAN", "program": "dft", "energy_above_hull_meV_per_atom": 27, "magnetic_order": "ferrimagnetic"}, "notes_on_the_results": {"notes": ["A separate calculation of its harmonic spectrum, by frozen waves, found no imaginary mode at its own wavevectors.", "The remaining notes are on the crystal's structure and ground state.", "The crystal's relaxation began in space group C2/m with 12 atoms in the primitive cell, and didn't keep that symmetry.", "Without a U, the gap in r²SCAN of a compound with moments on an open d shell can be several times too narrow."]}, "run_times": {"this_property": ["r²SCAN relaxation in a fixed cell, 9 runs (24 atoms, 126 k-points, spin-polarised): from 68 s (4 steps) to 2.2 min (7 steps) on 16 vCPUs (AMD EPYC), summing to 16 min.", "r²SCAN finite-difference Γ-point phonons with their ground state, 3 runs (24 atoms, 126 k-points, spin-polarised): 22 to 24 min each on 16 vCPUs (AMD EPYC), summing to 68 min.", "Together these used 23 vCPU-hours."]}}